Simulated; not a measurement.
{"formula": "CaHBr", "space_group": "P4/nmm", "property": "Seebeck coefficient against doping and temperature", "of": {"carriers": "holes"}, "method": {"name": "Boltzmann equation at a constant relaxation time, on HSE06's bands with spin–orbit coupling, as our own script fitted them to its levels and r²SCAN's", "program": "The DFT code and BoltzTraP2 26.3.1", "known_error": "In our only tests with gaps over 1 eV in r²SCAN, on three oxides and TiCoSb, whose gaps reach 2.2 eV, it fell short of all 14 measured coefficients, typically by a third."}, "notes": ["BoltzTraP2 interpolated the bands from 190 k-points that symmetry leaves distinct, and misses further points near the edges by about 1 meV.", "Each mass is that of one parabolic band with as many holes and the same conductivity or Seebeck coefficient.", "The values without an axis are for grains of all orientations side by side.", "While one sign of carrier conducts, the coefficient depends on how the relaxation time changes with energy, and not on its length. The second set of values has scattering in proportion to the density of states, which in doped crystals missed measurements by more, nearly always falling short, and sometimes had the wrong sign.", "Doping only moves the Fermi level in the static crystal's bands, which is crude at 10²¹ per cm³. Phonon drag and polarons are left out, and whether the crystal can be so doped or so heated isn't calculated.", "The remaining notes are on the crystal's structure and ground state.", "The gap in r²SCAN+rVV10 is typically 20 to 30% too narrow, by our tests."], "structure": {"origin_choice": 2, "cell": {"a": 3.834, "c": 7.868}, "sites": [["Ca", "2c", 0.25, 0.25, 0.1638], ["H", "2a", 0.75, 0.25, 0], ["Br", "2c", 0.25, 0.25, 0.6699]], "relaxed_in": "r²SCAN+rVV10", "starting_structure": "a measured one from the Crystallography Open Database"}, "values": {"net_doping_per_cm3": [1e+18, 1e+19, 1e+20, 1e+21], "seebeck_coefficient_microvolt_per_K": {"300 K": [538, 342, 166, 89], "600 K": [690, 493, 304, 166], "900 K": [781, 583, 389, 216]}, "seebeck_coefficient_with_scattering_by_density_of_states_microvolt_per_K": {"300 K": [466, 270, 90, -2], "600 K": [579, 382, 191, 61], "900 K": [663, 465, 271, 118]}, "seebeck_coefficient_by_axis_microvolt_per_K": {"a": {"300 K": [585, 390, 220, 120], "600 K": [751, 553, 361, 191], "900 K": [817, 618, 422, 232]}, "c": {"300 K": [522, 326, 144, 50], "600 K": [648, 451, 262, 133], "900 K": [744, 546, 353, 192]}}, "conductivity_over_relaxation_time_1e18_per_ohm_m_s": {"300 K": [0.026, 0.25, 2.2, 12], "600 K": [0.016, 0.16, 1.5, 12], "900 K": [0.013, 0.13, 1.3, 11]}, "conductivity_over_relaxation_time_by_axis_1e18_per_ohm_m_s": {"a": {"300 K": [0.0096, 0.096, 0.96, 10], "600 K": [0.0099, 0.099, 0.99, 10], "900 K": [0.01, 0.1, 1.0, 10]}, "c": {"300 K": [0.058, 0.57, 4.7, 16], "600 K": [0.029, 0.28, 2.6, 16], "900 K": [0.019, 0.19, 1.8, 14]}}, "fermi_level_below_the_valence_band_top_eV": {"300 K": [-0.1, -0.04, 0.03, 0.15], "600 K": [-0.28, -0.16, -0.03, 0.12], "900 K": [-0.49, -0.31, -0.13, 0.07]}, "conductivity_mass_in_electron_masses": {"300 K": [1.1, 1.1, 1.3, 2.3], "600 K": [1.7, 1.8, 1.8, 2.4], "900 K": [2.2, 2.2, 2.2, 2.5]}, "seebeck_mass_in_electron_masses": {"300 K": [1.4, 1.4, 1.5, 3.1], "600 K": [2.3, 2.3, 2.4, 3.5], "900 K": [3.1, 3.1, 3.2, 3.7]}, "highest_power_factor_over_relaxation_time_1e10_W_per_m_K2_s": {"300 K": 9.6, "600 K": 33, "900 K": 53}, "doping_at_that_power_factor_per_cm3": {"300 K": 1e+21, "600 K": 1e+21, "900 K": 1e+21}, "seebeck_coefficient_at_that_power_factor_microvolt_per_K": {"300 K": 89, "600 K": 166, "900 K": 216}, "with_a_coefficient_of_at_least_100_microvolt_per_K": {"highest_power_factor_over_relaxation_time_1e10_W_per_m_K2_s": {"300 K": 6.9}, "doping_at_that_power_factor_per_cm3": {"300 K": 4e+20}, "seebeck_coefficient_at_that_power_factor_microvolt_per_K": {"300 K": 100}}, "gap_of_these_bands_eV": 5.14}, "ground_state": {"method": "r²SCAN+rVV10", "program": "dft", "energy_above_hull_meV_per_atom": 0, "magnetic_order": "none"}, "notes_on_the_results": {"notes": ["The bands are r²SCAN's, corrected by a fit to HSE06's own levels at 60 k-points. Near the edges the fit misses a point that is left out of it by about 3 meV, on average.", "The bands have a gap of 5.14 eV, against a gap of 4.41 eV in r²SCAN with spin–orbit coupling.", "Within 0.3 eV of their top, the valence bands have maxima at Z (one valley) and at Z (one valley, 0.18 eV lower). Valleys with a barrier of under 15 meV between them count as one.", "The highest power factor is sought among the dopings of 10¹⁷ to 10²¹ per cm³ that give the coefficient the carriers' own sign, and leave the Fermi level within 0.5 eV of the gap. At 300, 600 and 900 K it is still rising at one of those limits. At 300 K its coefficient is under 100 μV/K in size, so the carriers' own conduction of heat would leave a poor thermoelectric."]}, "run_times": {"this_property": ["r²SCAN single point, 2 runs (6 atoms): 4 s (72 k-points) and 5 s (384 k-points) on 4 vCPUs (AMD EPYC).", "r²SCAN single point with band energies, 2 runs (6 atoms, 72 k-points): 6 s (bands at 17 k-points) and 7 s (bands at 71 k-points) on 4 vCPUs (AMD EPYC).", "r²SCAN+SOC single point with band energies, 2 runs (6 atoms, 72 k-points): 5 s (bands at 50 k-points) and 10 s (bands at 112 k-points) on 16 vCPUs (AMD EPYC).", "r²SCAN+SOC single point with band energies, 4 runs (6 atoms, 72 k-points): from 11 s (bands at 24 k-points) to 14 s (bands at 23 k-points) on 4 vCPUs, summing to 48 s.", "Gaussian-process model of a hybrid's correction to the bands, 3 runs: 1 to 2 s each on 4 vCPUs (AMD EPYC), summing to 5 s.", "HSE06+SOC single point with band energies, 2 runs (6 atoms, 75 k-points, light settings): 30 s (bands at 28 k-points) and 32 s (bands at 20 k-points) on 16 vCPUs (AMD EPYC).", "BoltzTraP2, band interpolation and Boltzmann transport (6 atoms, 8 bands, 190 irreducible k-points): 6 s on 4 vCPUs (AMD EPYC).", "BoltzTraP2, band interpolation and search for valleys (6 atoms, 8 bands, 190 irreducible k-points): 4 s on 4 vCPUs (AMD EPYC).", "Together these used 26 vCPU-minutes."]}}